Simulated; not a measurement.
{"series": "Dopants on 0.926% of the Si sites of SiGe (2.2×10²⁰ cm⁻³)", "what_changes": "the dopant", "about": "These values are gathered from the members' own records, and the series may have further members that aren't given here. A pair of members is compared in the methods that have both. The methods disagree on it if two put it in opposite orders, each by more than any stated margin, and it's otherwise too close to tell if one is within that margin. Signs are counted likewise. A percentage is null where the mean size is within the margin. Agreement between methods doesn't show that they're right.", "quantities": [{"quantity": "free electrons for each dopant, with holes negative", "methods_and_checks": ["Plane-wave PAW calculations in VASP 6.6.1 (our patched build) of ordered supercells with the undoped lattice, on r²SCAN's structures (with rVV10 in a layered host), with no spin–orbit coupling. Our own script unfolds their bands onto the host's."], "members": [{"member": "B", "r²SCAN": -1.0, "TASK": -1.0, "LAK": -1.0}, {"member": "C", "r²SCAN": 0.0, "TASK": 0.0, "LAK": 0.0}, {"member": "N", "note": "In TASK and LAK it has a moment. In TASK and LAK other states lie between the host's edges, so the cell's own gap is narrower.", "r²SCAN": 0.0, "TASK": 0.0, "LAK": 0.0}, {"member": "Al", "r²SCAN": -1.0, "TASK": -1.0, "LAK": -1.0}, {"member": "P", "r²SCAN": 1.0, "TASK": 1.0, "LAK": 1.0}, {"member": "Ga", "r²SCAN": -1.0, "TASK": -1.0, "LAK": -1.0}, {"member": "In", "r²SCAN": -1.0, "TASK": -1.0, "LAK": -1.0}, {"member": "Sn", "r²SCAN": 0.0, "TASK": 0.0, "LAK": 0.0}, {"member": "Sb", "r²SCAN": 1.0, "TASK": 1.0, "LAK": 1.0}, {"member": "Bi", "note": "In r²SCAN, TASK and LAK its effect on the Fermi level is uncertain.", "r²SCAN": 1.0, "TASK": 1.0, "LAK": 1.0}], "agreement": {"margin": 0.15, "all methods": {"on_each_member's_sign": {"agree": 7, "disagree": 0, "too_close_to_tell": 3}, "on_each_pair's_order": {"agree": 33, "disagree": 0, "too_close_to_tell": 12}}, "TASK against r²SCAN": {"on_each_member's_sign": {"agree": 7, "disagree": 0, "too_close_to_tell": 3}, "on_each_pair's_order": {"agree": 33, "disagree": 0, "too_close_to_tell": 12}, "mean_difference": 0.0, "mean_absolute_difference_as_percent_of_the_mean_size": 0.0, "mean_absolute_difference_in_changes_between_members_as_percent_of_their_mean_size": 0.0}, "LAK against r²SCAN": {"on_each_member's_sign": {"agree": 7, "disagree": 0, "too_close_to_tell": 3}, "on_each_pair's_order": {"agree": 33, "disagree": 0, "too_close_to_tell": 12}, "mean_difference": 0.0, "mean_absolute_difference_as_percent_of_the_mean_size": 0.0, "mean_absolute_difference_in_changes_between_members_as_percent_of_their_mean_size": 0.0}}}, {"quantity": "the change in the gap between the host's band edges, at the undoped lattice, in eV", "methods_and_checks": ["Plane-wave PAW calculations in VASP 6.6.1 (our patched build) of ordered supercells with the undoped lattice, on r²SCAN's structures (with rVV10 in a layered host), with no spin–orbit coupling. Our own script unfolds their bands onto the host's. None of these functionals has the carriers' dynamical screening, which narrows a real doped crystal's gap, and only the hybrid has part of their exchange. The gap's narrowing by carriers missed our check: for Si in β-Ga₂O₃ and Zn in GaAs, HSE06 gave only about 12% of that inferred from measurements, and the meta-GGAs about 5%. For 11 isovalent dopants in tetrahedral hosts and In₂O₃, HSE06's change of gap, with the lattice free, always had the measured sign, and a median error of 0.02 eV, or 18% (15 to 34% in the meta-GGAs). It missed our check on the differences between one host's dopants. The array's shape matters. For 147 dopants in two shapes of cell, scaled to one concentration, r²SCAN's change of gap differed by a median of 0.012 eV (28% of it), and for one in ten by over 0.04 eV, or more than its own size. The edges are the host's own, at Γ and at 0.83 of the way from Γ to X, and each is the mean of any states that the dopant splits, at one k-point of the cell. Its own states, a split-off one or another valley may lie further into the gap."], "members": [{"member": "B", "r²SCAN": -0.008, "TASK": -0.011, "LAK": -0.01}, {"member": "C", "r²SCAN": 0.004, "TASK": 0.002, "LAK": 0.003}, {"member": "N", "note": "In TASK and LAK it has a moment. In TASK and LAK other states lie between the host's edges, so the cell's own gap is narrower.", "r²SCAN": 0.034, "TASK": 0.03, "LAK": 0.03}, {"member": "Al", "r²SCAN": -0.021, "TASK": -0.022, "LAK": -0.026}, {"member": "P", "r²SCAN": -0.007, "TASK": -0.013, "LAK": -0.008}, {"member": "Ga", "r²SCAN": -0.025, "TASK": -0.027, "LAK": -0.032}, {"member": "In", "r²SCAN": -0.047, "TASK": -0.052, "LAK": -0.061}, {"member": "Sn", "r²SCAN": -0.008, "TASK": -0.009, "LAK": -0.011}, {"member": "Sb", "r²SCAN": -0.009, "TASK": -0.015, "LAK": -0.011}, {"member": "Bi", "note": "In r²SCAN, TASK and LAK its effect on the Fermi level is uncertain.", "r²SCAN": -0.017, "TASK": -0.027, "LAK": -0.023}], "agreement": {"margin": 0.01, "all methods": {"on_each_member's_sign": {"agree": 5, "disagree": 0, "too_close_to_tell": 5}, "on_each_pair's_order": {"agree": 30, "disagree": 0, "too_close_to_tell": 15}}, "TASK against r²SCAN": {"on_each_member's_sign": {"agree": 5, "disagree": 0, "too_close_to_tell": 5}, "on_each_pair's_order": {"agree": 30, "disagree": 0, "too_close_to_tell": 15}, "mean_difference": -0.004, "mean_absolute_difference_as_percent_of_the_mean_size": 22.2, "mean_absolute_difference_in_changes_between_members_as_percent_of_their_mean_size": 14.2}, "LAK against r²SCAN": {"on_each_member's_sign": {"agree": 5, "disagree": 0, "too_close_to_tell": 5}, "on_each_pair's_order": {"agree": 32, "disagree": 0, "too_close_to_tell": 13}, "mean_difference": -0.0045, "mean_absolute_difference_as_percent_of_the_mean_size": 25.0, "mean_absolute_difference_in_changes_between_members_as_percent_of_their_mean_size": 18.3}}}, {"quantity": "the change in the gap once the lattice is free, in eV", "methods_and_checks": ["Plane-wave PAW calculations in VASP 6.6.1 (our patched build) of ordered supercells with the undoped lattice, on r²SCAN's structures (with rVV10 in a layered host), with no spin–orbit coupling. Our own script unfolds their bands onto the host's. None of these functionals has the carriers' dynamical screening, which narrows a real doped crystal's gap, and only the hybrid has part of their exchange. The gap's narrowing by carriers missed our check: for Si in β-Ga₂O₃ and Zn in GaAs, HSE06 gave only about 12% of that inferred from measurements, and the meta-GGAs about 5%. For 11 isovalent dopants in tetrahedral hosts and In₂O₃, HSE06's change of gap, with the lattice free, always had the measured sign, and a median error of 0.02 eV, or 18% (15 to 34% in the meta-GGAs). It missed our check on the differences between one host's dopants. The array's shape matters. For 147 dopants in two shapes of cell, scaled to one concentration, r²SCAN's change of gap differed by a median of 0.012 eV (28% of it), and for one in ten by over 0.04 eV, or more than its own size. The edges are the host's own, at Γ and at 0.83 of the way from Γ to X, and each is the mean of any states that the dopant splits, at one k-point of the cell. Its own states, a split-off one or another valley may lie further into the gap. To that is added the undoped host's change of gap, in r²SCAN, under the strain that would free the doped cell."], "members": [{"member": "B", "r²SCAN": -0.014, "TASK": -0.017, "LAK": -0.015}, {"member": "C", "r²SCAN": -0.004, "TASK": -0.005, "LAK": -0.004}, {"member": "N", "note": "In TASK and LAK it has a moment. In TASK and LAK other states lie between the host's edges, so the cell's own gap is narrower.", "r²SCAN": 0.028, "TASK": 0.024, "LAK": 0.024}, {"member": "Al", "r²SCAN": -0.019, "TASK": -0.021, "LAK": -0.025}, {"member": "P", "r²SCAN": -0.008, "TASK": -0.014, "LAK": -0.01}, {"member": "Ga", "r²SCAN": -0.024, "TASK": -0.027, "LAK": -0.031}, {"member": "In", "r²SCAN": -0.043, "TASK": -0.048, "LAK": -0.058}, {"member": "Sn", "r²SCAN": -0.004, "TASK": -0.005, "LAK": -0.007}, {"member": "Sb", "r²SCAN": -0.005, "TASK": -0.011, "LAK": -0.007}, {"member": "Bi", "note": "In r²SCAN, TASK and LAK its effect on the Fermi level is uncertain.", "r²SCAN": -0.012, "TASK": -0.022, "LAK": -0.018}], "agreement": {"margin": 0.01, "all methods": {"on_each_member's_sign": {"agree": 6, "disagree": 0, "too_close_to_tell": 4}, "on_each_pair's_order": {"agree": 23, "disagree": 0, "too_close_to_tell": 22}}, "TASK against r²SCAN": {"on_each_member's_sign": {"agree": 6, "disagree": 0, "too_close_to_tell": 4}, "on_each_pair's_order": {"agree": 23, "disagree": 0, "too_close_to_tell": 22}, "mean_difference": -0.0041, "mean_absolute_difference_as_percent_of_the_mean_size": 25.5, "mean_absolute_difference_in_changes_between_members_as_percent_of_their_mean_size": 16.2}, "LAK against r²SCAN": {"on_each_member's_sign": {"agree": 6, "disagree": 0, "too_close_to_tell": 4}, "on_each_pair's_order": {"agree": 26, "disagree": 0, "too_close_to_tell": 19}, "mean_difference": -0.0046, "mean_absolute_difference_as_percent_of_the_mean_size": 28.6, "mean_absolute_difference_in_changes_between_members_as_percent_of_their_mean_size": 23.7}}}, {"quantity": "the Fermi level's depth into the valence band, in eV", "methods_and_checks": ["Plane-wave PAW calculations in VASP 6.6.1 (our patched build) of ordered supercells with the undoped lattice, on r²SCAN's structures (with rVV10 in a layered host), with no spin–orbit coupling. Our own script unfolds their bands onto the host's. The rise of the absorption edge, or of the Fermi level over the valence edge, missed our check: for 10 donors in oxides and GaN, HSE06's was always above the measured one, by a median of 0.24 eV, or 82%, and the meta-GGAs' by 0.23 to 0.29 eV. It had the right order in 39 of the 41 pairs of one lab's samples that differ by over 0.05 eV. Between two shapes of cell, for 120 donors and acceptors in r²SCAN, the dopant's effect on the Fermi level differed by a median of 0.006 eV (2% of its depth), and for one in ten by over 0.04 eV (9%). Its effect on the mass differed by under 4% of the mass for nine in ten."], "members": [{"member": "B", "r²SCAN": 0.136, "TASK": 0.152, "LAK": 0.133}, {"member": "Al", "r²SCAN": 0.132, "TASK": 0.148, "LAK": 0.128}, {"member": "Ga", "r²SCAN": 0.132, "TASK": 0.148, "LAK": 0.128}, {"member": "In", "r²SCAN": 0.125, "TASK": 0.14, "LAK": 0.117}], "agreement": {"margin": 0.03, "all methods": {"on_each_member's_sign": {"agree": 4, "disagree": 0}, "on_each_pair's_order": {"agree": 0, "disagree": 0, "too_close_to_tell": 6}}, "TASK against r²SCAN": {"on_each_member's_sign": {"agree": 4, "disagree": 0}, "on_each_pair's_order": {"agree": 0, "disagree": 0, "too_close_to_tell": 6}, "mean_difference": 0.0157, "mean_absolute_difference_as_percent_of_the_mean_size": 12.0, "mean_absolute_difference_in_changes_between_members_as_percent_of_their_mean_size": null}, "LAK against r²SCAN": {"on_each_member's_sign": {"agree": 4, "disagree": 0}, "on_each_pair's_order": {"agree": 0, "disagree": 0, "too_close_to_tell": 6}, "mean_difference": -0.00475, "mean_absolute_difference_as_percent_of_the_mean_size": 3.6, "mean_absolute_difference_in_changes_between_members_as_percent_of_their_mean_size": null}}}, {"quantity": "the holes' optical mass, in free electron masses", "methods_and_checks": ["Plane-wave PAW calculations in VASP 6.6.1 (our patched build) of ordered supercells with the undoped lattice, on r²SCAN's structures (with rVV10 in a layered host), with no spin–orbit coupling. Our own script unfolds their bands onto the host's. The masses missed our check against measured plasma energies: for 10 pairs of host and dopant, HSE06's median error was 32%, and the meta-GGAs' 19 to 34%. In HSE06, Mo in In₂O₃ got no mass, and counts as a miss. P in Ge was within 1%, Sn in In₂O₃ about 10% too light, C in GaAs 45% too heavy, and Nb in SrTiO₃ 65% too light. Two labs' masses for Al in ZnO themselves differ by a factor of 1.8. Between two shapes of cell, for 120 donors and acceptors in r²SCAN, the dopant's effect on the Fermi level differed by a median of 0.006 eV (2% of its depth), and for one in ten by over 0.04 eV (9%). Its effect on the mass differed by under 4% of the mass for nine in ten."], "members": [{"member": "B", "r²SCAN": 0.28, "TASK": 0.257, "LAK": 0.297}, {"member": "Al", "r²SCAN": 0.284, "TASK": 0.26, "LAK": 0.302}, {"member": "Ga", "r²SCAN": 0.283, "TASK": 0.259, "LAK": 0.301}, {"member": "In", "r²SCAN": 0.293, "TASK": 0.269, "LAK": 0.32}], "agreement": {"margin": 0.02, "all methods": {"on_each_member's_sign": {"agree": 4, "disagree": 0}, "on_each_pair's_order": {"agree": 0, "disagree": 0, "too_close_to_tell": 6}}, "TASK against r²SCAN": {"on_each_member's_sign": {"agree": 4, "disagree": 0}, "on_each_pair's_order": {"agree": 0, "disagree": 0, "too_close_to_tell": 6}, "mean_difference": -0.0237, "mean_absolute_difference_as_percent_of_the_mean_size": 8.3, "mean_absolute_difference_in_changes_between_members_as_percent_of_their_mean_size": null}, "LAK against r²SCAN": {"on_each_member's_sign": {"agree": 4, "disagree": 0}, "on_each_pair's_order": {"agree": 0, "disagree": 0, "too_close_to_tell": 6}, "mean_difference": 0.02, "mean_absolute_difference_as_percent_of_the_mean_size": 7.0, "mean_absolute_difference_in_changes_between_members_as_percent_of_their_mean_size": null}}}, {"quantity": "the holes' optical mass over that of the undoped host's rigid bands with as many, less one, in %", "methods_and_checks": ["Plane-wave PAW calculations in VASP 6.6.1 (our patched build) of ordered supercells with the undoped lattice, on r²SCAN's structures (with rVV10 in a layered host), with no spin–orbit coupling. Our own script unfolds their bands onto the host's. Between two shapes of cell, for 120 donors and acceptors in r²SCAN, the dopant's effect on the Fermi level differed by a median of 0.006 eV (2% of its depth), and for one in ten by over 0.04 eV (9%). Its effect on the mass differed by under 4% of the mass for nine in ten."], "members": [{"member": "B", "r²SCAN": 0.0, "TASK": 0.0, "LAK": 0.0}, {"member": "Al", "r²SCAN": 1.0, "TASK": 1.0, "LAK": 2.0}, {"member": "Ga", "r²SCAN": 1.0, "TASK": 1.0, "LAK": 2.0}, {"member": "In", "r²SCAN": 5.0, "TASK": 5.0, "LAK": 8.0}], "agreement": {"margin": 8.0, "all methods": {"on_each_member's_sign": {"agree": 0, "disagree": 0, "too_close_to_tell": 4}, "on_each_pair's_order": {"agree": 0, "disagree": 0, "too_close_to_tell": 6}}, "TASK against r²SCAN": {"on_each_member's_sign": {"agree": 0, "disagree": 0, "too_close_to_tell": 4}, "on_each_pair's_order": {"agree": 0, "disagree": 0, "too_close_to_tell": 6}, "mean_difference": 0.0, "mean_absolute_difference_as_percent_of_the_mean_size": null, "mean_absolute_difference_in_changes_between_members_as_percent_of_their_mean_size": null}, "LAK against r²SCAN": {"on_each_member's_sign": {"agree": 0, "disagree": 0, "too_close_to_tell": 4}, "on_each_pair's_order": {"agree": 0, "disagree": 0, "too_close_to_tell": 6}, "mean_difference": 1.25, "mean_absolute_difference_as_percent_of_the_mean_size": null, "mean_absolute_difference_in_changes_between_members_as_percent_of_their_mean_size": null}}}, {"quantity": "the lattice's mean linear strain over the dopants' density, in Å³", "methods_and_checks": ["r²SCAN in VASP 6.6.1 (our patched build): the stress of an ordered supercell, relaxed at the undoped lattice, over the host's stiffness. Against measured lattices, for 17 dopants in Si, Ge, diamond, GaAs, GaSb and two oxides, the median error in the strain over the dopants' density was 0.25 Å³, or 9%, with every sign right, which passed our check. In those oxides, Nb's in SrTiO₃ was 1% too large, and Sn's in In₂O₃ 37% too small. It has no layered host."], "members": [{"member": "B", "r²SCAN": -5.74}, {"member": "C", "r²SCAN": -7.21}, {"member": "N", "note": "In TASK and LAK it has a moment. In TASK and LAK other states lie between the host's edges, so the cell's own gap is narrower.", "r²SCAN": -6.6}, {"member": "Al", "r²SCAN": 1.44}, {"member": "P", "r²SCAN": -1.15}, {"member": "Ga", "r²SCAN": 0.86}, {"member": "In", "r²SCAN": 3.93}, {"member": "Sn", "r²SCAN": 4.09}, {"member": "Sb", "r²SCAN": 3.58}, {"member": "Bi", "note": "In r²SCAN, TASK and LAK its effect on the Fermi level is uncertain.", "r²SCAN": 5.04}]}, {"quantity": "the scattering potential for holes, in eV Å³", "methods_and_checks": ["Plane-wave PAW calculations in VASP 6.6.1 (our patched build) of ordered supercells with the undoped lattice, on r²SCAN's structures (with rVV10 in a layered host), with no spin–orbit coupling. Our own script unfolds their bands onto the host's. The array folds host states near the valence edge onto each other, and the dopant's self-consistent potential mixes them. The scattering potential is the root-mean-square matrix element between those that first become nearly level, about 0.14 eV from the edge and 0.38 Å⁻¹ apart, times the cell's volume. Where a second band is nearly level at the same wavevector, the mean includes the element with it too, which may be zero by symmetry. In the Born approximation the rate of scattering between them goes as its square. It isn't a mobility, and says nothing of scattering between other states. It's left out where the dopant mixes them strongly with further levels. It hasn't been checked against measurements."], "members": [{"member": "B", "r²SCAN": 43.0, "TASK": 50.0, "LAK": 47.0}, {"member": "Al", "r²SCAN": 87.0, "TASK": 93.0, "LAK": 100.0}, {"member": "Ga", "r²SCAN": 95.0, "TASK": 100.0, "LAK": 110.0}, {"member": "In", "r²SCAN": 150.0, "TASK": 170.0, "LAK": 180.0}], "agreement": {"margin": 10.0, "all methods": {"on_each_member's_sign": {"agree": 4, "disagree": 0}, "on_each_pair's_order": {"agree": 5, "disagree": 0, "too_close_to_tell": 1}}, "TASK against r²SCAN": {"on_each_member's_sign": {"agree": 4, "disagree": 0}, "on_each_pair's_order": {"agree": 5, "disagree": 0, "too_close_to_tell": 1}, "mean_difference": 9.5, "mean_absolute_difference_as_percent_of_the_mean_size": 10.1, "mean_absolute_difference_in_changes_between_members_as_percent_of_their_mean_size": 14.0}, "LAK against r²SCAN": {"on_each_member's_sign": {"agree": 4, "disagree": 0}, "on_each_pair's_order": {"agree": 5, "disagree": 0, "too_close_to_tell": 1}, "mean_difference": 15.5, "mean_absolute_difference_as_percent_of_the_mean_size": 16.5, "mean_absolute_difference_in_changes_between_members_as_percent_of_their_mean_size": 24.3}}}, {"quantity": "the gap between the cell's own filled and empty bands, at the undoped lattice, in eV", "methods_and_checks": ["Plane-wave PAW calculations in VASP 6.6.1 (our patched build) of ordered supercells with the undoped lattice, on r²SCAN's structures (with rVV10 in a layered host), with no spin–orbit coupling. Our own script unfolds their bands onto the host's. It's over the k-points that were run, and counts the dopant's own bands. It's negative where they overlap, and isn't given where the carriers are clearly free or a band is partly filled."], "members": [{"member": "C", "r²SCAN": 0.777, "TASK": 1.107, "LAK": 1.114}, {"member": "N", "note": "In TASK and LAK it has a moment. In TASK and LAK other states lie between the host's edges, so the cell's own gap is narrower.", "TASK": 0.031, "LAK": 0.118}, {"member": "Sn", "r²SCAN": 0.76, "TASK": 1.089, "LAK": 1.096}, {"member": "Bi", "note": "In r²SCAN, TASK and LAK its effect on the Fermi level is uncertain."}], "agreement": {"margin": 0.01, "all methods": {"on_each_member's_sign": {"agree": 3, "disagree": 0}, "on_each_pair's_order": {"agree": 3, "disagree": 0}}, "LAK against TASK": {"on_each_member's_sign": {"agree": 3, "disagree": 0}, "on_each_pair's_order": {"agree": 3, "disagree": 0}, "mean_difference": 0.0337, "mean_absolute_difference_as_percent_of_the_mean_size": 4.5, "mean_absolute_difference_in_changes_between_members_as_percent_of_their_mean_size": 7.4}, "r²SCAN against TASK": {"on_each_member's_sign": {"agree": 2, "disagree": 0}, "on_each_pair's_order": {"agree": 1, "disagree": 0}, "mean_difference": -0.329, "mean_absolute_difference_as_percent_of_the_mean_size": 30.0, "mean_absolute_difference_in_changes_between_members_as_percent_of_their_mean_size": 5.6}}}, {"quantity": "the scattering potential for electrons, in eV Å³", "methods_and_checks": ["Plane-wave PAW calculations in VASP 6.6.1 (our patched build) of ordered supercells with the undoped lattice, on r²SCAN's structures (with rVV10 in a layered host), with no spin–orbit coupling. Our own script unfolds their bands onto the host's. The array folds host states near the conduction edge onto each other, and the dopant's self-consistent potential mixes them. The scattering potential is the root-mean-square matrix element between those that first become nearly level, about 0.00 eV from the edge and 0.38 Å⁻¹ apart, times the cell's volume. Where a second band is nearly level at the same wavevector, the mean includes the element with it too, which may be zero by symmetry. In the Born approximation the rate of scattering between them goes as its square. It isn't a mobility, and says nothing of scattering between other states. It's left out where the dopant mixes them strongly with further levels. It hasn't been checked against measurements."], "members": [{"member": "C", "TASK": 3.0, "LAK": 4.0}, {"member": "N", "note": "In TASK and LAK it has a moment. In TASK and LAK other states lie between the host's edges, so the cell's own gap is narrower.", "r²SCAN": 110.0, "TASK": 110.0, "LAK": 98.0}, {"member": "P", "r²SCAN": 29.0, "TASK": 50.0, "LAK": 31.0}, {"member": "Sn", "r²SCAN": 24.0, "TASK": 35.0, "LAK": 23.0}, {"member": "Sb", "r²SCAN": 12.0, "TASK": 12.0, "LAK": 15.0}, {"member": "Bi", "note": "In r²SCAN, TASK and LAK its effect on the Fermi level is uncertain.", "r²SCAN": 57.0, "TASK": 94.0, "LAK": 79.0}], "agreement": {"margin": 10.0, "all methods": {"on_each_member's_sign": {"agree": 5, "disagree": 0, "too_close_to_tell": 1}, "on_each_pair's_order": {"agree": 12, "disagree": 0, "too_close_to_tell": 3}}, "LAK against TASK": {"on_each_member's_sign": {"agree": 5, "disagree": 0, "too_close_to_tell": 1}, "on_each_pair's_order": {"agree": 12, "disagree": 0, "too_close_to_tell": 3}, "mean_difference": -9.0, "mean_absolute_difference_as_percent_of_the_mean_size": 20.4, "mean_absolute_difference_in_changes_between_members_as_percent_of_their_mean_size": 19.8}, "r²SCAN against TASK": {"on_each_member's_sign": {"agree": 5, "disagree": 0}, "on_each_pair's_order": {"agree": 9, "disagree": 0, "too_close_to_tell": 1}, "mean_difference": -13.8, "mean_absolute_difference_as_percent_of_the_mean_size": 22.9, "mean_absolute_difference_in_changes_between_members_as_percent_of_their_mean_size": 37.3}}}, {"quantity": "the Fermi level's depth into the conduction band, in eV", "methods_and_checks": ["Plane-wave PAW calculations in VASP 6.6.1 (our patched build) of ordered supercells with the undoped lattice, on r²SCAN's structures (with rVV10 in a layered host), with no spin–orbit coupling. Our own script unfolds their bands onto the host's. The rise of the absorption edge, or of the Fermi level over the valence edge, missed our check: for 10 donors in oxides and GaN, HSE06's was always above the measured one, by a median of 0.24 eV, or 82%, and the meta-GGAs' by 0.23 to 0.29 eV. It had the right order in 39 of the 41 pairs of one lab's samples that differ by over 0.05 eV. Between two shapes of cell, for 120 donors and acceptors in r²SCAN, the dopant's effect on the Fermi level differed by a median of 0.006 eV (2% of its depth), and for one in ten by over 0.04 eV (9%). Its effect on the mass differed by under 4% of the mass for nine in ten."], "members": [{"member": "P", "r²SCAN": 0.101, "TASK": 0.097}, {"member": "Sb", "r²SCAN": 0.105, "TASK": 0.103, "LAK": 0.102}, {"member": "Bi", "note": "In r²SCAN, TASK and LAK its effect on the Fermi level is uncertain.", "r²SCAN": 0.111, "TASK": 0.129, "LAK": 0.125}], "agreement": {"margin": 0.03, "all methods": {"on_each_member's_sign": {"agree": 3, "disagree": 0}, "on_each_pair's_order": {"agree": 0, "disagree": 0, "too_close_to_tell": 3}}, "TASK against r²SCAN": {"on_each_member's_sign": {"agree": 3, "disagree": 0}, "on_each_pair's_order": {"agree": 0, "disagree": 0, "too_close_to_tell": 3}, "mean_difference": 0.004, "mean_absolute_difference_as_percent_of_the_mean_size": 7.6, "mean_absolute_difference_in_changes_between_members_as_percent_of_their_mean_size": null}, "LAK against r²SCAN": {"on_each_member's_sign": {"agree": 2, "disagree": 0}, "on_each_pair's_order": {"agree": 0, "disagree": 0, "too_close_to_tell": 1}, "mean_difference": 0.0055, "mean_absolute_difference_as_percent_of_the_mean_size": 7.9, "mean_absolute_difference_in_changes_between_members_as_percent_of_their_mean_size": null}}}, {"quantity": "the electrons' optical mass, in free electron masses", "methods_and_checks": ["Plane-wave PAW calculations in VASP 6.6.1 (our patched build) of ordered supercells with the undoped lattice, on r²SCAN's structures (with rVV10 in a layered host), with no spin–orbit coupling. Our own script unfolds their bands onto the host's. The masses missed our check against measured plasma energies: for 10 pairs of host and dopant, HSE06's median error was 32%, and the meta-GGAs' 19 to 34%. In HSE06, Mo in In₂O₃ got no mass, and counts as a miss. P in Ge was within 1%, Sn in In₂O₃ about 10% too light, C in GaAs 45% too heavy, and Nb in SrTiO₃ 65% too light. Two labs' masses for Al in ZnO themselves differ by a factor of 1.8. Between two shapes of cell, for 120 donors and acceptors in r²SCAN, the dopant's effect on the Fermi level differed by a median of 0.006 eV (2% of its depth), and for one in ten by over 0.04 eV (9%). Its effect on the mass differed by under 4% of the mass for nine in ten."], "members": [{"member": "P", "r²SCAN": 0.32, "TASK": 0.321}, {"member": "Sb", "r²SCAN": 0.317, "TASK": 0.312, "LAK": 0.316}, {"member": "Bi", "note": "In r²SCAN, TASK and LAK its effect on the Fermi level is uncertain.", "r²SCAN": 0.329, "TASK": 0.304, "LAK": 0.318}], "agreement": {"margin": 0.03, "all methods": {"on_each_member's_sign": {"agree": 3, "disagree": 0}, "on_each_pair's_order": {"agree": 0, "disagree": 0, "too_close_to_tell": 3}}, "TASK against r²SCAN": {"on_each_member's_sign": {"agree": 3, "disagree": 0}, "on_each_pair's_order": {"agree": 0, "disagree": 0, "too_close_to_tell": 3}, "mean_difference": -0.00967, "mean_absolute_difference_as_percent_of_the_mean_size": 3.2, "mean_absolute_difference_in_changes_between_members_as_percent_of_their_mean_size": null}, "LAK against r²SCAN": {"on_each_member's_sign": {"agree": 2, "disagree": 0}, "on_each_pair's_order": {"agree": 0, "disagree": 0, "too_close_to_tell": 1}, "mean_difference": -0.006, "mean_absolute_difference_as_percent_of_the_mean_size": 1.9, "mean_absolute_difference_in_changes_between_members_as_percent_of_their_mean_size": null}}}, {"quantity": "the electrons' optical mass over that of the undoped host's rigid bands with as many, less one, in %", "methods_and_checks": ["Plane-wave PAW calculations in VASP 6.6.1 (our patched build) of ordered supercells with the undoped lattice, on r²SCAN's structures (with rVV10 in a layered host), with no spin–orbit coupling. Our own script unfolds their bands onto the host's. Between two shapes of cell, for 120 donors and acceptors in r²SCAN, the dopant's effect on the Fermi level differed by a median of 0.006 eV (2% of its depth), and for one in ten by over 0.04 eV (9%). Its effect on the mass differed by under 4% of the mass for nine in ten."], "members": [{"member": "P", "r²SCAN": 3.0, "TASK": 6.0}, {"member": "Sb", "r²SCAN": 2.0, "TASK": 3.0, "LAK": 0.0}, {"member": "Bi", "note": "In r²SCAN, TASK and LAK its effect on the Fermi level is uncertain.", "r²SCAN": 5.0, "TASK": 0.0, "LAK": 0.0}], "agreement": {"margin": 8.0, "all methods": {"on_each_member's_sign": {"agree": 0, "disagree": 0, "too_close_to_tell": 3}, "on_each_pair's_order": {"agree": 0, "disagree": 0, "too_close_to_tell": 3}}, "TASK against r²SCAN": {"on_each_member's_sign": {"agree": 0, "disagree": 0, "too_close_to_tell": 3}, "on_each_pair's_order": {"agree": 0, "disagree": 0, "too_close_to_tell": 3}, "mean_difference": -0.333, "mean_absolute_difference_as_percent_of_the_mean_size": null, "mean_absolute_difference_in_changes_between_members_as_percent_of_their_mean_size": null}, "LAK against r²SCAN": {"on_each_member's_sign": {"agree": 0, "disagree": 0, "too_close_to_tell": 2}, "on_each_pair's_order": {"agree": 0, "disagree": 0, "too_close_to_tell": 1}, "mean_difference": -3.5, "mean_absolute_difference_as_percent_of_the_mean_size": null, "mean_absolute_difference_in_changes_between_members_as_percent_of_their_mean_size": null}}}]}